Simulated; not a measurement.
{"formula": "Sr2SnO4", "space_group": "P4_2/ncm", "property": "band gap under pressure", "method": {"name": "r²SCAN, from cells of slightly less and more volume with the shape and atoms relaxed, at 0 K", "program": "dft", "known_error": "In our tests of r²SCAN on nine mostly stiff crystals without moments, the gap's dE/d ln V was on average 1.0 eV from the measured one and its dE/dP 7 meV per GPa, though a soft crystal's error per GPa can be many times that."}, "notes": ["The slopes leave out spin–orbit coupling, which can change them.", "The remaining notes are on the crystal's structure and ground state.", "The gap in r²SCAN is typically 20 to 30% too narrow, by our tests."], "structure": {"origin_choice": 2, "cell": {"a": 5.772, "c": 12.501}, "sites": [["Sr", "8i", 0.0117, 0.0117, 0.1468], ["Sn", "4c", 0, 0, 0.5], ["O", "4a", 0.75, 0.25, 0], ["O", "4e", 0.25, 0.25, 0.4752], ["O", "8i", 0.0365, 0.0365, 0.6628]], "relaxed_in": "r²SCAN", "starting_structure": "a calculated one from the Materials Project"}, "values": {"gap_slope_with_pressure_meV_per_GPa": 70.8, "gap_slope_with_log_volume_eV": -8.66, "least_direct_gap_slope_with_log_volume_eV": -8.66, "hydrostatic_bulk_modulus_GPa": 122}, "measured": ["Measured on Sr2SnO4 (I4/mmm): bulk modulus 122 GPa (powder, synchrotron XRD in a diamond anvil cell)."], "ground_state": {"method": "r²SCAN", "program": "dft", "energy_above_hull_meV_per_atom": 0, "band_gap_eV": 3.62, "band_gap_with_spin_orbit_eV": 3.63, "magnetic_order": "none"}, "notes_on_the_results": {"notes": ["With 2% less and more volume (steps of 0.02 in ln V), and the shape and atoms relaxed, the pressure changes by +2.56 and −2.33 GPa, which is a bulk modulus of 122 GPa. Each 1% of volume changes a by 0.38% and c by 0.24%.", "The r²SCAN gap changes by +177 meV when squeezed and by −170 meV when stretched, so dE/d ln V is −8.66 eV and dE/dP is 70.8 meV per GPa.", "The gap stays direct, so the least direct gap has nearly the same slope."]}, "run_times": {"this_property": ["r²SCAN relaxation in a fixed cell, 5 runs (28 atoms, 100 k-points): from 12 s (1 step) to 67 s (6 steps) on 16 vCPUs, summing to 3.1 min.", "r²SCAN single point with band energies, 3 runs (28 atoms, 32 k-points, bands at 46 k-points): 9 to 24 s each on 16 vCPUs, summing to 43 s.", "Together these used 61 vCPU-minutes."]}}